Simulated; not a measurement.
{"formula": "AgCuS", "space_group": "Cmcm", "property": "large polarons", "method": {"name": "r²SCAN, by Fröhlich's model and Feynman's solution of it, from the band masses, the Born charges and the vibrations at Γ", "program": "dft", "known_error": "In our tests on six simple semiconductors and halides, the electrons' coupling lay within 20% of the value that follows from measurements in five (listed by Devreese, arXiv:cond-mat/0004497) and was half of it in CuCl (whose measured phonon we took from memory), and holes, edges of d or f bands and compounds of Pb, Bi or Po weren't tested."}, "notes": ["Masses are in electron masses, at the polar phonons' energy from each band edge, and α is the Fröhlich coupling. The model leaves out short-range forces, which can trap a carrier whatever its α.", "Here k is in the reciprocal vectors of the cell that is given.", "The remaining notes are on the crystal's structure and ground state.", "r²SCAN puts Cu's and Ag's filled d levels too high, so such a compound's gap is typically 0.6 to 1.1 eV too narrow, and can close."], "caution": "Some of these results are doubtful; see the notes after them.", "structure": {"cell": {"a": 3.93, "b": 6.767, "c": 8.273}, "sites": [["Ag", "4a", 0, 0, 0], ["Cu", "4c", 0, 0.4708, 0.25], ["S", "4c", 0, 0.8072, 0.25]], "relaxed_in": "r²SCAN", "starting_structure": "a measured one from the Crystallography Open Database"}, "values": {"electron_frohlich_coupling": null, "electron_polaron_binding_meV": null, "electron_polaron_mass_m_e": null, "hole_frohlich_coupling": null, "hole_polaron_binding_meV": null, "hole_polaron_mass_m_e": null, "mean_longitudinal_polar_phonon_meV": null}, "ground_state": {"method": "r²SCAN", "program": "dft", "energy_above_hull_meV_per_atom": 17, "magnetic_order": "none"}, "notes_on_the_results": {"notes": ["A polar vibration is so soft that the coupling depends on small errors in the forces. The lowest polar one lies at 35 cm⁻¹, and its kinetic energy is 96% Ag. Adding (2.5 meV)² to the square of each vibration's energy changes the coupling by more than our limit of 8%.", "ε∞ is 9.98 and ε₀ is 12.7, and 1/ε∞ − 1/ε₀, as a mean over directions, is 0.0218. The longitudinal polar modes that screen most lie between 5 and 38 meV. One mean stands for them only roughly. Of all this, only ε∞ counts as a value.", "Electrons, at a point near k = (0, 0.07, 0): the conductivity mass is 0.68, and α uses ⟨√m⟩² = 0.70. Summed over the polar modes, α is 0.61, and with a mean phonon of 15 meV the length √(ħ/2mω) is 19.1 Å. The polaron is bound by 9.1 meV, and its mass is 0.75. Another valley at a point near k = (0.63, 0, 0), 0.07 eV further from the gap, is left out. None of these numbers for the electrons counts as a value, since they rest on that soft vibration.", "Holes, at Γ: the conductivity mass is 0.45, and α uses ⟨√m⟩² = 0.58. Summed over the polar modes, α is 0.58, and with a mean phonon of 14 meV the length √(ħ/2mω) is 21.5 Å. The polaron is bound by 8.3 meV, and its mass is 0.52. With the band's anisotropy, the coupling is taken to add to the polaron's mass as α = 0.74 would in a round band. By direction and band, the masses run from about 0.21 to 2.2 or more, so one mass stands for them only roughly. None of these numbers for the holes counts as a value, since they rest on that soft vibration.", "With so narrow a calculated gap, ε∞ and a light band's mass can be far off, and the polarons' values with them.", "The remaining notes are on the crystal's structure and ground state.", "The crystal's relaxation began in space group Cmc2_1 with 6 atoms in the primitive cell, and ended within 0.03 Å of the higher symmetry of space group Cmcm."]}, "run_times": {"this_property": ["r²SCAN DFPT Γ-point phonons, permittivity and Born charges with their ground state (6 atoms, 384 k-points, further k-points of its own for the field's response): 91 s on 16 vCPUs (AMD EPYC).", "r²SCAN single point with band energies, 5 runs (6 atoms, 216 k-points): from 9 s (bands at 9 k-points) to 14 s (bands at 98 k-points) on 4 vCPUs (AMD EPYC), summing to 54 s.", "Together these used 28 vCPU-minutes."]}}